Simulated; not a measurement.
{"formula": "CaZr2Zn9", "space_group": "R-3m", "property": "electric field gradients and quadrupole couplings", "method": {"name": "r²SCAN", "program": "dft", "known_error": "In our tests on 74 crystals, none a known magnet or with a U, 83 quadrupole couplings lay typically 10% from the measured ones, but small ones can be far off, and in four salts with nearly degenerate d orbitals Fe's Mössbauer splittings were mostly 1.6 to 3 times too large."}, "notes": ["The gradients are for atoms at rest. Vzz is the tensor's principal value of largest size. A coupling is the size of eQVzz/h, for the isotope's tabulated quadrupole moment Q (Stone, IAEA, INDC(NDS)-0833, 2021). A site's number counts its element's sites in the structure's order.", "The gradients are those of the magnetic state, whose order, uneven filling of the orbitals or slight distortion can give a site a gradient or an asymmetry that the structure's symmetry forbids. Where it makes a site's atoms differ, the largest is given. An NQR line leaves out the hyperfine field of that order, which would split it.", "The remaining notes are on the crystal's structure and ground state.", "r²SCAN can give a metal moments that are too large, or that the real one lacks, and can choose the wrong order."], "caution": "Some of these results are doubtful; see the notes after them.", "structure": {"cell": {"a": 5.252, "c": 25.171}, "sites": [["Ca", "3a", 0, 0, 0], ["Zr", "6c", 0, 0, 0.1461], ["Zn", "3b", 0, 0, 0.5], ["Zn", "6c", 0, 0, 0.3352], ["Zn", "18h", 0.1634, 0.8366, 0.2486]], "relaxed_in": "r²SCAN", "starting_structure": "a calculated one from the Alexandria database"}, "values": {"sites": {"Ca": {"Vzz_1e21_V_per_m2": null}, "Zr": {"Vzz_1e21_V_per_m2": 3.54, "asymmetry": 0.0, "isotope": "91Zr", "quadrupole_coupling_size_MHz": 15.1, "highest_NQR_line_MHz": 4.53}, "Zn1": {"Vzz_1e21_V_per_m2": 3.67, "asymmetry": 0.0, "Vzz_axis": "along c", "isotope": "67Zn", "quadrupole_coupling_size_MHz": 10.8, "highest_NQR_line_MHz": 3.25}, "Zn2": {"Vzz_1e21_V_per_m2": -3.56, "asymmetry": 0.0, "Vzz_axis": "along c", "isotope": "67Zn", "quadrupole_coupling_size_MHz": 10.5, "highest_NQR_line_MHz": 3.15}, "Zn3": {"Vzz_1e21_V_per_m2": 2.07, "asymmetry": 0.28, "Vzz_axis": "at 33° to its shortest bond (to Zn)", "isotope": "67Zn", "quadrupole_coupling_size_MHz": 6.12, "highest_NQR_line_MHz": 1.81}}}, "ground_state": {"method": "r²SCAN", "program": "dft", "energy_above_hull_meV_per_atom": 6, "magnetic_order": "ferromagnetic"}, "notes_on_the_results": {"notes": ["In 10²¹ V/m², Vzz comes out as +0.11 (asymmetry 0.00) at Ca. That isn't given as a value, since it changes much with the k-points.", "At Zr, a coarser mesh of k-points may change the gradient by up to a quarter, or by 0.04 × 10²¹ V/m² where it is small."]}, "run_times": {"this_property": ["r²SCAN single point with electric field gradients, 2 runs (12 atoms, spin-polarised): 30 s (500 k-points) and 39 s (864 k-points) on 16 vCPUs (AMD EPYC)."]}}